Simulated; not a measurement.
{"material": "amorphous SiO₂/largely crystalline HfO₂ with an oxide layer of 75% Al and 25% Ba", "family": "dipole layers between amorphous silica and largely crystalline hafnia", "design": {"dopant": "Ba", "codopant": "Al", "share": 75}, "added_cations_1e14_per_cm2": {"Al": 5.44, "Ba": 1.81}, "method": "Learned potentials made this structure. NEP89 quenched the two films, and PET-MAD relaxed them, and then, with every mass set to 25 u, melted the middle of the stack at 5000 K, held it at 3200 K for 4.5 ps, cooled it to 1400 K in 9 ps and then to 100 K, and relaxed it. r²SCAN at 500 eV (PAW, Γ point, dipole correction) then relaxed it for up to 12 steps, towards 0.12 eV/Å. Atoms tagged 0 stayed where the potentials put them, and those tagged 2 moved as one body. The undoped stacks' and crystalline oxides' values were calculated beforehand in the DFT code, with the same PAW files. A threshold shift is the vacuum step of a blank, which is the same stack with a layer of HfO₂, less this stack's.", "check_against_measurements": "This method missed its check: for six elements, differences between mean shifts were 0.32 V off, where 0.25 was allowed and predicting no change gives 0.44. That supports a large change's direction, and not its size. The other quantities are unchecked. Measured with Al alone, in other stacks: +40 mV for each 10¹⁴/cm² (Suarez-Segovia et al., IEEE Electron Device Letters), and +0.12 V for 0.56 nm of its oxide (Zheng et al., IEEE Transactions on Electron Devices, 2022). No measured shift was compared for Ba.", "limits": "There is no silicon channel, gate metal or fixed charge, and the layer was put at the interface by hand. The potentials have no explicit long-range electrostatics. PET-MAD's energies favour large dipoles more than r²SCAN's do, so it probably exaggerates differences between layers. The slab's free faces can set its gap. The melt's height is fixed by an assumed volume for each oxide, which the added thickness mostly repeats.", "note": "This is one small glass. Its step scatters from glass to glass by 0.6 to 1.2 V, depending on the layer, so only the mean of many is a prediction. A state's shares are as the DFT code divides it among the atoms, and another division would give other shares.", "zero_of_the_shifts": "The blank only adds HfO₂ to HfO₂, which should shift nothing, yet its vacuum step lies 0.26 ± 0.05 V from that of the stack with no layer, for an unknown cause. So the zero of these shifts is unsure by about that much, and those from the blank were mostly more negative than the measured ones.", "threshold_shift_of_all_cells_V": {"mean": -0.43, "standard_error": 0.08, "cells": 127, "mean_from_the_stack_with_no_layer": -0.165}, "r2SCAN": {"vacuum_step_hafnia_less_silica_eV": -1.703, "slab_gap_eV": 3.709, "highest_filled_state_shares": {"O": 0.95, "Si": 0.04, "Hf": 0.0, "Ba": 0.01, "Al": 0.0}, "lowest_empty_state_shares": {"O": 0.39, "Si": 0.0, "Hf": 0.6, "Ba": 0.0, "Al": 0.0}, "threshold_shift_V": -0.152, "largest_force_left_eV_per_angstrom": 0.105, "dopants": {"Al": {"effective_coordination_number": 4.2, "oxygen_bond_angstrom": 1.79, "share_of_its_oxygens_on_Si": 0.35, "share_of_its_oxygens_on_Hf": 0.7}, "Ba": {"effective_coordination_number": 5.81, "oxygen_bond_angstrom": 2.756, "share_of_its_oxygens_on_Si": 0.62, "share_of_its_oxygens_on_Hf": 0.38}}, "Si_O_Si_bridges": 42, "oxygens_on_one_Si": 13, "O_O_bonds": 0}, "structure_from_the_learned_potentials": {"cell_angstrom": [10.5, 10.5, 29.0], "elements": "O O O O O O O O O O Si O O Si O Si O Si Si Si O O Si O Si Si O O O O O O O O O Si Si Si Si O O O O Si Si Si Si O O O O O O Si O Si Si Si O Si Si O O O Si O O O O O O O Hf O O Hf O O O Hf Hf O Hf O Hf Hf Hf Hf O Hf O O Hf O O O Hf Hf Hf O O O O O O O O O O O O Hf Hf O Hf Hf O O O Hf O O Hf O O O O O Hf O O O O O O Hf O O Hf O O O O Hf O O O O Ba Ba O Al Al O O Al Al O O O O Al Al", "tags": "0000001010011001100101110011100000010111111100110101001010111010101111111112112222111122112121221122222111122212112212111111212121221221221122221111111111111111111", "positions_angstrom": [[5.554, 1.892, 6.334], [6.562, 4.452, 5.826], [10.26, 9.547, 7.771], [0.335, 1.472, 8.89], [4.855, 10.169, 7.699], [3.696, 0.195, 5.358], [8.304, 6.186, 11.703], [0.95, 10.071, 5.445], [4.956, 1.715, 20.015], [6.982, 8.707, 7.8], [5.445, 3.518, 6.628], [3.989, 7.753, 13.691], [4.228, 0.982, 11.759], [2.313, 3.588, 6.262], [0.058, 5.784, 8.037], [3.609, 6.959, 9.599], [2.592, 5.841, 12.324], [0.138, 5.9, 6.423], [1.889, 1.726, 8.494], [5.715, 8.465, 13.916], [4.656, 7.613, 8.604], [2.179, 6.926, 8.853], [5.116, 8.145, 18.869], [7.978, 4.001, 10.058], [2.177, 0.62, 5.818], [10.296, 10.442, 9.1], [9.668, 8.117, 12.687], [1.522, 1.336, 12.242], [7.011, 4.053, 12.673], [8.821, 9.131, 5.741], [3.919, 3.954, 6.17], [5.776, 3.847, 8.218], [0.394, 7.495, 6.073], [2.238, 0.575, 7.426], [6.264, 9.827, 5.558], [5.456, 10.45, 11.434], [7.304, 8.705, 6.186], [2.853, 1.765, 11.42], [0.878, 6.091, 9.38], [10.209, 2.393, 13.96], [8.766, 0.268, 9.613], [6.268, 5.577, 10.278], [3.521, 7.85, 10.974], [2.759, 4.766, 11.071], [7.601, 5.665, 6.268], [6.919, 4.729, 9.022], [8.273, 0.076, 11.134], [5.35, 9.405, 12.611], [7.612, 5.646, 7.891], [3.821, 5.409, 10.056], [9.173, 5.46, 5.822], [0.471, 10.344, 14.179], [2.057, 3.175, 7.809], [10.387, 9.056, 6.229], [0.569, 9.684, 10.298], [5.102, 0.3, 6.214], [8.168, 7.742, 12.216], [5.566, 8.991, 8.564], [1.337, 4.738, 10.253], [0.162, 1.04, 13.155], [7.319, 4.87, 11.376], [7.103, 7.134, 5.731], [7.026, 7.667, 13.323], [1.957, 2.213, 5.396], [3.023, 7.432, 12.449], [1.336, 4.87, 5.912], [5.516, 9.666, 10.025], [7.92, 8.966, 11.179], [3.092, 3.354, 11.738], [0.187, 6.945, 10.534], [2.764, 1.613, 9.821], [6.859, 0.805, 11.528], [4.952, 2.973, 18.11], [8.327, 2.453, 16.596], [8.556, 6.863, 19.987], [1.366, 7.223, 22.11], [3.098, 4.204, 17.89], [10.042, 3.908, 18.001], [8.366, 5.858, 23.586], [10.116, 4.558, 23.214], [4.868, 1.974, 22.113], [4.868, 5.855, 23.582], [10.141, 5.426, 19.513], [8.431, 1.739, 19.539], [1.465, 2.838, 18.309], [8.457, 8.226, 18.465], [6.614, 9.807, 23.212], [6.619, 4.562, 23.213], [6.168, 1.47, 17.789], [6.704, 0.41, 19.334], [6.614, 8.334, 21.82], [1.388, 4.334, 19.772], [1.365, 1.972, 22.114], [1.271, 6.935, 19.845], [1.365, 8.663, 23.635], [8.364, 0.605, 23.589], [3.622, 7.228, 15.85], [10.098, 0.406, 19.348], [10.114, 9.809, 23.213], [3.117, 3.084, 21.828], [10.116, 3.084, 21.826], [8.363, 8.664, 23.632], [4.869, 3.415, 23.639], [4.61, 3.166, 16.083], [2.039, 9.489, 19.055], [6.483, 7.231, 18.737], [2.816, 6.724, 17.737], [4.862, 0.605, 23.585], [10.116, 8.334, 21.823], [3.116, 8.336, 21.823], [3.007, 5.502, 15.231], [8.365, 7.222, 22.107], [3.032, 5.577, 19.452], [0.102, 1.446, 17.73], [4.865, 7.223, 22.108], [3.117, 4.558, 23.215], [1.371, 1.525, 19.996], [1.367, 5.854, 23.583], [8.43, 4.335, 19.827], [6.721, 5.379, 19.585], [10.144, 9.291, 18.057], [5.584, 7.388, 15.291], [1.293, 8.056, 17.964], [4.722, 8.384, 17.326], [8.367, 3.415, 23.639], [8.405, 9.74, 19.854], [10.113, 5.806, 21.627], [3.18, 1.664, 18.09], [8.366, 1.972, 22.114], [4.859, 4.561, 19.651], [1.365, 3.412, 23.642], [3.108, 0.557, 21.628], [6.766, 4.065, 18.038], [3.116, 5.807, 21.628], [10.112, 0.556, 21.629], [3.277, 0.408, 19.586], [4.865, 8.663, 23.636], [6.613, 0.557, 21.628], [10.023, 3.056, 15.894], [4.378, 7.166, 19.934], [1.363, 0.604, 23.587], [6.618, 5.807, 21.625], [6.619, 3.085, 21.825], [3.114, 9.81, 23.213], [6.168, 9.68, 14.973], [10.443, 7.317, 15.005], [5.011, 9.617, 19.586], [7.03, 9.541, 17.781], [10.438, 5.336, 13.084], [6.515, 2.169, 14.639], [9.432, 4.893, 15.443], [6.441, 8.599, 16.369], [0.851, 8.69, 14.503], [1.548, 3.157, 16.184], [2.035, 8.523, 15.907], [8.328, 3.134, 18.297], [0.367, 8.413, 11.433], [7.996, 7.581, 16.508], [1.638, 8.25, 12.781], [10.078, 6.682, 17.791], [9.398, 0.606, 12.188], [3.085, 4.013, 16.075], [9.367, 6.538, 16.083]]}, "structure_after_r2SCAN": {"cell_angstrom": [10.5, 10.5, 29.0], "elements": "O O O O O O O O O O Si O O Si O Si O Si Si Si O O Si O Si Si O O O O O O O O O Si Si Si Si O O O O Si Si Si Si O O O O O O Si O Si Si Si O Si Si O O O Si O O O O O O O Hf O O Hf O O O Hf Hf O Hf O Hf Hf Hf Hf O Hf O O Hf O O O Hf Hf Hf O O O O O O O O O O O O Hf Hf O Hf Hf O O O Hf O O Hf O O O O O Hf O O O O O O Hf O O Hf O O O O Hf O O O O Ba Ba O Al Al O O Al Al O O O O Al Al", "tags": "0000001010011001100101110011100000010111111100110101001010111010101111111112112222111122112121221122222111122212112212111111212121221221221122221111111111111111111", "positions_angstrom": [[5.554, 1.892, 6.334], [6.562, 4.452, 5.826], [10.26, 9.547, 7.771], [0.335, 1.472, 8.89], [4.855, 10.169, 7.699], [3.696, 0.195, 5.358], [8.536, 6.196, 11.356], [0.95, 10.071, 5.445], [5.337, 1.437, 19.936], [6.982, 8.707, 7.8], [5.445, 3.518, 6.628], [4.151, 7.529, 13.631], [4.275, 0.877, 11.746], [2.313, 3.588, 6.262], [0.058, 5.784, 8.037], [3.662, 6.846, 9.567], [2.634, 5.707, 12.313], [0.138, 5.9, 6.423], [1.889, 1.726, 8.494], [5.912, 8.242, 13.817], [4.656, 7.613, 8.604], [2.284, 6.753, 8.742], [5.459, 7.865, 18.792], [8.082, 3.954, 9.889], [2.177, 0.62, 5.818], [10.296, 10.442, 9.1], [9.753, 8.071, 12.608], [1.605, 1.134, 12.214], [7.783, 4.044, 12.62], [8.821, 9.131, 5.741], [3.919, 3.954, 6.17], [5.776, 3.847, 8.218], [0.394, 7.495, 6.073], [2.238, 0.575, 7.426], [6.264, 9.827, 5.558], [5.519, 10.363, 11.47], [7.304, 8.705, 6.186], [2.903, 1.644, 11.393], [0.965, 6.005, 9.339], [10.393, 2.184, 13.959], [8.784, 0.31, 9.624], [6.329, 5.436, 10.388], [3.563, 7.726, 10.945], [2.8, 4.655, 11.046], [7.601, 5.665, 6.268], [6.919, 4.729, 9.022], [8.33, 0.018, 11.136], [5.427, 9.326, 12.666], [7.612, 5.646, 7.891], [3.889, 5.301, 10.053], [9.173, 5.46, 5.822], [0.586, 10.133, 14.179], [2.057, 3.175, 7.809], [10.387, 9.056, 6.229], [0.578, 9.662, 10.283], [5.102, 0.3, 6.214], [8.311, 7.66, 12.03], [5.566, 8.991, 8.564], [1.392, 4.63, 10.201], [0.275, 0.825, 13.146], [7.617, 4.809, 11.265], [7.103, 7.134, 5.731], [7.1, 7.432, 13.048], [1.957, 2.213, 5.396], [3.111, 7.277, 12.424], [1.336, 4.87, 5.912], [5.554, 9.62, 10.042], [7.993, 8.917, 11.066], [3.088, 3.236, 11.73], [0.418, 6.908, 10.52], [2.796, 1.552, 9.794], [6.92, 0.72, 11.587], [5.304, 2.711, 18.063], [8.71, 2.146, 16.63], [8.923, 6.598, 19.918], [1.731, 6.947, 22.042], [3.46, 3.928, 17.837], [10.417, 3.645, 17.988], [8.73, 5.581, 23.518], [10.481, 4.282, 23.147], [5.233, 1.698, 22.045], [5.233, 5.578, 23.514], [10.511, 5.166, 19.456], [8.771, 1.476, 19.498], [1.834, 2.565, 18.269], [8.804, 7.961, 18.392], [6.979, 9.53, 23.144], [6.984, 4.285, 23.145], [6.482, 1.173, 17.668], [7.052, 0.136, 19.229], [6.979, 8.058, 21.752], [1.76, 4.066, 19.732], [1.73, 1.696, 22.047], [1.626, 6.666, 19.786], [1.73, 8.387, 23.568], [8.729, 0.329, 23.522], [3.907, 6.953, 15.76], [10.436, 0.15, 19.294], [10.479, 9.532, 23.145], [3.482, 2.807, 21.761], [10.481, 2.808, 21.759], [8.728, 8.387, 23.564], [5.234, 3.138, 23.572], [4.968, 2.876, 16.052], [2.5, 9.182, 18.939], [6.84, 6.976, 18.714], [3.154, 6.444, 17.665], [5.227, 0.328, 23.517], [10.481, 8.057, 21.755], [3.481, 8.059, 21.755], [3.389, 5.205, 15.192], [8.73, 6.946, 22.04], [3.388, 5.313, 19.384], [0.453, 1.186, 17.691], [5.23, 6.946, 22.041], [3.482, 4.282, 23.147], [1.733, 1.231, 19.934], [1.732, 5.577, 23.516], [8.794, 4.074, 19.794], [7.084, 5.111, 19.528], [10.516, 9.024, 18.051], [5.856, 7.125, 15.15], [1.646, 7.784, 17.893], [5.079, 8.056, 17.239], [8.732, 3.139, 23.572], [8.732, 9.472, 19.776], [10.478, 5.529, 21.56], [3.54, 1.396, 18.041], [8.731, 1.695, 22.047], [5.22, 4.304, 19.596], [1.73, 3.136, 23.575], [3.473, 0.28, 21.561], [7.133, 3.774, 18.008], [3.481, 5.531, 21.561], [10.476, 0.28, 21.562], [3.645, 0.131, 19.519], [5.23, 8.386, 23.568], [6.978, 0.28, 21.561], [10.372, 2.795, 15.884], [4.715, 6.906, 19.864], [1.728, 0.327, 23.519], [6.982, 5.53, 21.558], [6.984, 2.809, 21.758], [3.479, 9.533, 23.146], [6.526, 9.385, 14.895], [10.64, 7.066, 14.861], [5.381, 9.343, 19.493], [7.378, 9.26, 17.673], [10.337, 4.993, 12.94], [6.873, 1.579, 14.874], [9.757, 4.612, 15.463], [6.77, 8.268, 16.273], [1.037, 8.476, 14.467], [1.906, 2.867, 16.146], [2.255, 8.219, 15.846], [8.71, 2.884, 18.287], [0.504, 8.363, 11.415], [8.293, 7.255, 16.458], [1.783, 8.172, 12.765], [10.421, 6.427, 17.715], [9.457, 0.467, 12.229], [3.444, 3.715, 16.02], [9.691, 6.262, 16.024]]}, "run_times": ["melt and quench of 2 cells with the learned potential PET-MAD, 64 runs (163 atoms): 2,420 to 5,878 s each on 4 vCPUs (AMD EPYC, Intel Xeon).", "r²SCAN relaxation, 127 runs (163 atoms): 106 to 1,000 s each on 16 vCPUs (AMD EPYC, Intel Xeon).", "HSE06 single point, 4 runs (163 atoms): 404 to 1,352 s each on 16 vCPUs (AMD EPYC, Intel Xeon)."]}